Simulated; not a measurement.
{"formula": "Li2NpPuBr8", "space_group": "P-1", "property": "band gap", "method": {"name": "HSE06, without phonons or spin–orbit coupling", "program": "dft", "known_error": "We have no test on such magnets, and in our tests on four magnetic dioxides of actinides HSE06 missed the measured gap by 0.3 eV on average."}, "notes": ["The least direct gap is taken within one spin.", "Spin–orbit coupling, which is left out, splits a partly filled f shell, and may change this gap markedly.", "Coordinates of k are in the reciprocal axes of the conventional cell.", "The remaining notes are on the crystal's structure and ground state.", "A partly filled 5f shell has several states in r²SCAN, and a calculation can end in one that is up to 0.1 eV per atom above the lowest, with another gap and another ranking of the magnetic orders.", "The ground state's moments on neptunium and plutonium are the spins alone, without the orbital moments that spin–orbit coupling brings. The real moments on neptunium and plutonium, and their order, may be quite different, or they may vanish.", "r²SCAN puts the filled 5f levels of neptunium and plutonium too high and the empty ones too low, so the real gap may be much wider than r²SCAN's, as it was by 1.5 to 2 eV in our tests of three dioxides.", "r²SCAN+rVV10 can choose the wrong magnetic order, or give one to a crystal that really has none."], "caution": "The crystal's structure or ground state is in some doubt; see the notes after the results.", "values": {"band_gap_eV": 2.59, "gap_type": "indirect", "valence_top_at": "Γ", "conduction_bottom_at": "zone-boundary point k = (0, 0, 0.5)", "least_direct_gap_eV": 2.66, "least_direct_gap_at": "Γ", "band_gap_with_spin_orbit_eV": null}, "structure": {"cell": {"a": 6.42, "b": 6.703, "c": 8.496, "alpha": 90.65, "beta": 90.98, "gamma": 92.12}, "sites": [["Li", "2i", 0.5001, 0.4991, 0.2501], ["Np", "1a", 0, 0, 0], ["Pu", "1b", 0, 0, 0.5], ["Br", "2i", 0.246, 0.8307, 0.2517], ["Br", "2i", 0.2477, 0.8355, 0.7496], ["Br", "2i", 0.2736, 0.344, 0.9949], ["Br", "2i", 0.2734, 0.3408, 0.4968]], "relaxed_in": "r²SCAN+rVV10", "starting_structure": "a calculated one from the Alexandria database"}, "ground_state": {"method": "r²SCAN+rVV10", "program": "dft", "energy_above_hull_meV_per_atom": 71, "band_gap_eV": 0.76, "band_gap_with_spin_orbit_eV": 0.66, "magnetic_order": "ferromagnetic", "kind_of_order_is_decided_in_this_method": false}, "notes_on_the_results": {"notes": ["Both edges belong to the majority spin.", "HSE06 with spin–orbit coupling isn't set up here for magnets. The change that the coupling makes in r²SCAN+rVV10 would leave a gap of 2.49 eV, but what it does to this partly filled shell there needn't hold in HSE06.", "The remaining notes are on the crystal's structure and ground state.", "The magnetic order is undecided, since the states that were compared may fill their orbitals differently."]}, "run_times": {"this_property": ["HSE06 single point with band energies, 2 runs (12 atoms, 24 k-points, bands at 5 k-points, spin-polarised): 6.0 to 8.5 min each on 16 vCPUs (AMD EPYC).", "PBEsol+U single point, with its SCF unconverged (12 atoms, 8 k-points, spin-polarised): 33 s on 4 vCPUs (AMD EPYC).", "PBEsol+U single point, 2 runs (12 atoms, 8 k-points, spin-polarised): 9 to 56 s each on 4 vCPUs (AMD EPYC).", "PBEsol+U search for the lowest filling of the orbitals (12 atoms, 8 k-points, spin-polarised, light settings): 70 s on 4 vCPUs (AMD EPYC).", "Together these used 4.1 vCPU-hours."]}}